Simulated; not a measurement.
{"formula": "ZnPSeS2", "space_group": "C2/m", "property": "Seebeck coefficient against doping and temperature", "of": {"carriers": "holes"}, "method": {"name": "Boltzmann equation at a constant relaxation time, on r²SCAN's bands with spin–orbit coupling and without rVV10", "program": "The DFT code and BoltzTraP2 26.3.1", "known_error": "In our only tests with gaps over 1 eV in r²SCAN, on three oxides and TiCoSb, whose gaps reach 2.2 eV, it fell short of all 14 measured coefficients, typically by a third."}, "notes": ["BoltzTraP2 interpolated the bands from 294 k-points that symmetry leaves distinct, and misses further points near the edges by about 1 meV.", "Each mass is that of one parabolic band with as many holes and the same conductivity or Seebeck coefficient.", "While one sign of carrier conducts, the coefficient depends on how the relaxation time changes with energy, and not on its length. The second set of values has scattering in proportion to the density of states, which in doped crystals missed measurements by more, nearly always falling short, and sometimes had the wrong sign.", "The highest power factor is sought among the dopings of 10¹⁷ to 10²¹ per cm³ that give the coefficient the carriers' own sign, and leave the Fermi level within 0.5 eV of the gap.", "Doping only moves the Fermi level in the static crystal's bands, which is crude at 10²¹ per cm³. Phonon drag and polarons are left out, and whether the crystal can be so doped or so heated isn't calculated.", "The remaining notes are on the crystal's structure and ground state.", "The gap in r²SCAN+rVV10 is typically 20 to 30% too narrow, by our tests."], "caution": "Some of these results are doubtful; see the notes after them.", "structure": {"cell": {"a": 6.109, "b": 10.396, "c": 6.917, "beta": 106.89}, "sites": [["Zn", "4g", 0, 0.1693, 0], ["P", "4i", 0.4376, 0, 0.8336], ["Se", "4i", 0.2464, 0, 0.2564], ["S", "8j", 0.2442, 0.3345, 0.2394]], "relaxed_in": "r²SCAN+rVV10", "starting_structure": "a calculated one, made by putting other elements into a structure from the Materials Project or the Crystallography Open Database and relaxing it with the learned potential PET-OMat"}, "values": {"net_doping_per_cm3": [1e+18, 1e+19, 1e+20, 1e+21], "seebeck_coefficient_microvolt_per_K": {"300 K": [572, 375, 190, 45], "600 K": [659, 460, 265, 91], "900 K": [708, 510, 313, 130]}, "seebeck_coefficient_with_scattering_by_density_of_states_microvolt_per_K": {"300 K": [505, 310, 135, 10], "600 K": [601, 404, 212, 42], "900 K": [652, 453, 257, 74]}, "seebeck_coefficient_by_axis_microvolt_per_K": {"best conducting": {"300 K": [575, 378, 193, 51], "600 K": [664, 466, 271, 95], "900 K": [711, 512, 316, 130]}, "second": {"300 K": [572, 375, 189, 36], "600 K": [652, 454, 258, 79], "900 K": [697, 499, 302, 117]}, "third": {"300 K": [531, 334, 147, 88], "600 K": [665, 468, 283, 194], "900 K": [802, 605, 414, 264]}}, "conductivity_over_relaxation_time_1e18_per_ohm_m_s": {"300 K": [0.038, 0.37, 3.6, 27], "600 K": [0.031, 0.31, 3.0, 23], "900 K": [0.025, 0.25, 2.5, 20]}, "conductivity_over_relaxation_time_by_axis_1e18_per_ohm_m_s": {"best conducting": {"300 K": [0.057, 0.57, 5.6, 45], "600 K": [0.049, 0.49, 4.8, 39], "900 K": [0.041, 0.41, 4.0, 33]}, "second": {"300 K": [0.052, 0.51, 5.0, 35], "600 K": [0.042, 0.42, 4.1, 29], "900 K": [0.032, 0.32, 3.1, 24]}, "third": {"300 K": [0.0036, 0.035, 0.29, 1.5], "600 K": [0.0024, 0.024, 0.22, 2.0], "900 K": [0.0024, 0.024, 0.24, 2.6]}}, "fermi_level_below_the_valence_band_top_eV": {"300 K": [-0.11, -0.05, 0.03, 0.17], "600 K": [-0.27, -0.15, -0.03, 0.15], "900 K": [-0.47, -0.29, -0.1, 0.12]}, "conductivity_mass_in_electron_masses": {"300 K": [0.75, 0.75, 0.78, 1.0], "600 K": [0.9, 0.9, 0.93, 1.2], "900 K": [1.1, 1.1, 1.1, 1.4]}, "seebeck_mass_in_electron_masses": {"300 K": [1.8, 1.8, 1.9, 1.5], "600 K": [1.8, 1.8, 1.8, 1.6], "900 K": [1.8, 1.8, 1.7, 1.7]}, "highest_power_factor_over_relaxation_time_1e10_W_per_m_K2_s": {"300 K": 14, "600 K": 27, "900 K": 37}, "doping_at_that_power_factor_per_cm3": {"300 K": 2e+20, "600 K": 3e+20, "900 K": 5e+20}, "seebeck_coefficient_at_that_power_factor_microvolt_per_K": {"300 K": 146, "600 K": 170, "900 K": 175}, "gap_of_these_bands_eV": 2.18}, "ground_state": {"method": "r²SCAN+rVV10", "program": "dft", "energy_above_hull_meV_per_atom": 5, "magnetic_order": "none"}, "notes_on_the_results": {"notes": ["The bands have a gap of 2.18 eV, against a gap of 2.19 eV without spin–orbit coupling.", "Within 0.3 eV of their top, the valence bands have maxima at a point near k = (0.64, 0, −0.6) (2 valleys). Here k is in the reciprocal axes of the conventional cell. Valleys with a barrier of under 15 meV between them count as one.", "The values without an axis are for grains of all orientations side by side. In so low a symmetry the axes are the conductivity's principal ones, which are found anew at each doping and temperature. It can conduct under 5% as well along the third as it does at best, so the coefficient there is of little use."]}, "run_times": {"this_property": ["r²SCAN single point, 2 runs (10 atoms): 10 s (48 k-points) and 18 s (180 k-points) on 4 vCPUs (AMD EPYC).", "r²SCAN single point with band energies (10 atoms, 48 k-points, bands at 98 k-points): 8 s on 16 vCPUs (AMD EPYC).", "r²SCAN single point with band energies, 3 runs (10 atoms, 48 k-points): from 10 s (bands at 33 k-points) to 13 s (bands at 27 k-points) on 4 vCPUs (AMD EPYC), summing to 33 s.", "r²SCAN+SOC single point with band energies, 3 runs (10 atoms, 48 k-points): from 9 s (bands at 55 k-points) to 42 s (bands at 135 k-points) on 16 vCPUs, summing to 67 s.", "BoltzTraP2, band interpolation and Boltzmann transport (10 atoms, 9 bands, 294 irreducible k-points): 7 s on 4 vCPUs (Intel Xeon).", "BoltzTraP2, band interpolation and search for valleys (10 atoms, 9 bands, 294 irreducible k-points): 5 s on 4 vCPUs (Intel Xeon).", "Together these used 25 vCPU-minutes."]}}